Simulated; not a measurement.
{"formula": "HfNbIr6", "space_group": "P4/mmm", "property": "plasma frequency and Fermi velocity", "method": {"name": "r²SCAN", "program": "The DFT code and BoltzTraP2 26.3.1", "known_error": "In our tests on 28 metals, its plasma frequencies missed the measured ones by 13% in the median and were mostly too high, most of all in the magnets Fe and FeSn, at 1.7 and 2.6 times the measured."}, "notes": ["The sums over the Fermi surface are at 300 K, without spin–orbit coupling. The plasma frequency is Drude's, unscreened. All electrons are taken to have one mean free path λ, which isn't calculated. Correlations that make electrons heavier are left out."], "caution": "Some of these results are doubtful; see the notes after them.", "structure": {"cell": {"a": 5.547, "c": 3.915}, "sites": [["Hf", "1a", 0, 0, 0], ["Nb", "1c", 0.5, 0.5, 0], ["Ir", "2f", 0, 0.5, 0], ["Ir", "4k", 0.2544, 0.2544, 0.5]], "relaxed_in": "r²SCAN", "starting_structure": "a calculated one from the Alexandria database"}, "values": {"plasma_frequency_eV": 5.4, "rms_fermi_velocity_1e5_m_per_s": 6.05, "resistivity_times_mean_free_path_1e-16_ohm_m2": 11.1, "lowest_plasma_frequency_eV": 5.3, "highest_plasma_frequency_eV": 5.45, "resistivity_times_mean_free_path_along_best_axis_1e-16_ohm_m2": 11.1, "resistivity_times_mean_free_path_along_worst_axis_1e-16_ohm_m2": 11.2}, "ground_state": {"method": "r²SCAN", "program": "dft", "energy_above_hull_meV_per_atom": 0, "magnetic_order": "none"}, "notes_on_the_results": {"notes": ["The plasma frequency is 5.45 eV in the ab plane and 5.30 along c, with a root mean square of 5.40. On their own k-mesh, these sums have 0.46 states per eV and atom at the Fermi level.", "The resistivity times λ is 11.1 × 10⁻¹⁶ Ω m² in the ab plane and 11.2 along c, with a harmonic mean of 11.1.", "A check of the slopes at some points suggests that the interpolation makes the plasma frequency about 3% too low."]}, "run_times": {"this_property": ["r²SCAN single point with band energies, 2 runs (8 atoms, 350 k-points): 18 s (bands at 70 k-points) and 22 s (bands at 180 k-points) on 4 vCPUs (AMD EPYC).", "r²SCAN single point with band energies, 27 runs (8 atoms, 350 k-points): from 11 s (bands at 420 k-points) to 28 s (bands at 1,343 k-points) on 16 vCPUs (AMD EPYC), summing to 8.5 min.", "BoltzTraP2, band interpolation and Boltzmann transport, 5 runs (8 atoms, 8 bands): from 7 s (70 irreducible k-points) to 53 s (2,652 irreducible k-points) on 4 vCPUs (Intel Xeon), summing to 92 s.", "BoltzTraP2, band interpolation and Boltzmann transport, 2 runs (8 atoms, 8 bands): 4.4 min (7,191 irreducible k-points) and 20 min (14,773 irreducible k-points) on 32 vCPUs.", "Together these used 15 vCPU-hours."]}}